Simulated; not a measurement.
{"formula": "CrSb2F12", "space_group": "P-1", "property": "effective masses", "method": {"name": "r²SCAN+U+rVV10 without spin–orbit coupling or phonons, as the bare bands' conductivity masses, averaged over each edge's carriers at 300 K", "program": "The DFT code and BoltzTraP2 26.3.1"}, "notes": ["A carrier's mass is the harmonic mean over directions.", "The distance to the next band is the least at one k-point, among the states within 0.1 eV of the edge.", "A density-of-states mass is that of one band with both spins which would hold as many carriers.", "The moments are held in their order, which a real crystal may have lost at 300 K. Another order, even of nearly the same energy, can halve or double a heavy mass.", "Values are capped at 50 mₑ. A heavier mass is only rough, and the interpolation's noise can make it far too light.", "These masses can depend strongly on the U, and with the same U two codes differed by a quarter in one of our tests. Real carriers in such a crystal may hop as small polarons, which are left out.", "Coordinates of k are in the reciprocal axes of the conventional cell.", "The remaining notes are on the crystal's structure and ground state.", "In our tests on five chlorides and bromides, the gap in r²SCAN with a U was up to 1.5 eV too narrow. We have tested no fluoride, whose gap may be several eV too narrow.", "r²SCAN+U+rVV10 can choose the wrong magnetic order, or give one to a crystal that really has none."], "caution": "Some of these results are doubtful; see the notes after them.", "values": {"electron_mass_mₑ": 0.82, "electron_masses_by_direction_mₑ": {"at 23° from [11−1]": 0.74, "at 12° from [1−1−1]": 0.83, "at 18° from the normal to the bc plane": 0.9}, "electron_mass_within_layers_mₑ": 0.82, "electron_density_of_states_mass_mₑ": 0.51, "effective_density_of_conduction_states_at_300_K_per_cm3": 9e+18, "conduction_bottom_at": "Γ", "distance_to_the_next_conduction_band_of_its_spin_eV": 0.66, "distance_to_the_conduction_bottom_of_the_other_spin_eV": 0.14, "hole_mass_mₑ": 25, "hole_masses_by_direction_mₑ": {"at 14° from the normal to the bc plane": 12, "at 13° from b": 25, "normal to the ab plane": "over 50"}, "hole_mass_within_layers_mₑ": 16, "hole_density_of_states_mass_mₑ": 15, "effective_density_of_valence_states_at_300_K_per_cm3": 1.5e+21, "valence_top_at": "zone-boundary point k = (0, 0, 0.5)", "distance_to_the_next_valence_band_of_its_spin_eV": 1.04, "distance_to_the_valence_top_of_the_other_spin_eV": "over 3"}, "structure": {"cell": {"a": 4.992, "b": 5.357, "c": 8.465, "alpha": 74.78, "beta": 89.08, "gamma": 65.21}, "sites": [["Cr", "1a", 0, 0, 0], ["Sb", "2i", 0.255, 0.5174, 0.7315], ["F", "2i", -0.0098, 0.7421, 0.8685], ["F", "2i", 0.0276, 0.2621, 0.4481], ["F", "2i", 0.0434, 0.2761, 0.7963], ["F", "2i", 0.4443, 0.7568, 0.7119], ["F", "2i", 0.5005, 0.7219, 0.0647], ["F", "2i", 0.4794, 0.7344, 0.3735]], "relaxed_in": "r²SCAN+U+rVV10 (U = 1 eV on Cr)", "starting_structure": "a guess, made by putting other elements into another crystal's structure, and relaxing or resizing it with learned potentials"}, "ground_state": {"method": "r²SCAN+U+rVV10", "program": "dft", "energy_above_hull_meV_per_atom": 80, "magnetic_order": "ferromagnetic", "kind_of_order_is_decided_in_this_method": false}, "notes_on_the_results": {"notes": ["The valence band comes within 0.02 eV of its top at Γ too.", "Holes, whose edge lies at the zone-boundary point k = (0, 0, 0.5): 12.3 mₑ at 14° from the normal to the bc plane, 25.0 at 13° from b and 1700 normal to the ab plane, with a harmonic mean of 24.6. Within the layers the mass runs from 12.3 mₑ at 14° from the normal to the bc plane to 25.0 at 13° from b, with a harmonic mean of 16.4. Their band comes within 0.02 eV of that edge at Γ, where the gap counts as direct. Their density-of-states mass, that of one band with both spins which would hold as many carriers as all their valleys do, is 15.5 mₑ. At the edge's own wavevector, the next band of its spin lies 1.12 eV lower. Among the states within 0.1 eV of the edge, that vertical distance falls to about 1.04 eV. The other spin's edge lies about 4.18 eV lower.", "The gap of these bands, 1.29 eV, is well under HSE06's, 2.67, but HSE06 can overstate the gaps of such compounds, so either may be the nearer.", "The remaining notes are on the crystal's structure and ground state.", "The magnetic order is undecided, since the lowest states are too close to rank with confidence.", "The gap depends on the order: in r²SCAN+U+rVV10 and on the same k-points, another state, with opposed spins and no net moment, has a gap that is 0.09 eV wider."], "on_the_method": {"known_error": "We have no test on magnets or on bands as narrow as its holes', whose masses depend strongly on the functional and the U, and whose real carriers often hop as small polarons."}}, "run_times": {"this_property": ["r²SCAN+U+rVV10 single point with band energies, 6 runs (15 atoms, 224 k-points, spin-polarised): from 24 s (bands at 1 k-point) to 41 s (bands at 320 k-points) on 16 vCPUs (AMD EPYC), summing to 3.3 min.", "BoltzTraP2, band interpolation and Boltzmann transport (15 atoms, 3 bands, 628 irreducible k-points): 12 s on 4 vCPUs (AMD EPYC).", "Together these used 53 vCPU-minutes."]}}